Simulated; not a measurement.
{"formula": "NbRh3", "space_group": "Pm-3m", "property": "the elastic constants, and the bulk, shear and Young's moduli", "method": {"name": "small strains, starting from the crystal as relaxed in optB86b-vdW", "program": "VASP 6.6.1", "run_in": "optB86b-vdW", "as_run": ["VASP strained the relaxed crystal, in optB86b-vdW."], "in_general": "The cell is strained slightly along each independent direction, its atoms are relaxed, and the elastic constants are read from the stresses, in the ground state's own method and magnetic order. The moduli are Hill's means for a dense polycrystal at 0 K. They say how a perfect crystal gives at first, and nothing of when it yields or breaks. Our DFT code, VASP or ABINIT gives the forces and stresses, and our own scripts fit the constants to them. Outside our DFT code they also relax the atoms, and they correct VASP's stress for its cutoff."}, "notes": ["VASP strained the relaxed crystal, in optB86b-vdW."], "values": {"bulk_modulus_in_GPa": 269, "shear_modulus_in_GPa": 156, "Young's_modulus_in_GPa": 393}, "structure": {"cell": {"a": 3.869}, "sites": [["Nb", "1a", 0, 0, 0], ["Rh", "3c", 0, 0.5, 0.5]], "relaxed_in": "optB86b-vdW", "starting_structure": "a measured one from the Crystallography Open Database"}, "notes_on_the_results": {"notes": ["Elastic constants in GPa (atoms relaxed under strains of about 2%): C₁₁ = 424, C₁₂ = 191, C₄₄ = 191.", "A polycrystal, by Hill's mean: bulk modulus 269 GPa, shear modulus 156 GPa, Young's modulus 393 GPa, Poisson's ratio 0.26."]}, "run_times": {"this_calculation": ["The learned potential PET-OMat, finite-difference Hessian to precondition DFT's relaxation, 2 runs (4 atoms): 1 s each on 4 vCPUs (AMD EPYC).", "VASP, optB86b-vdW relaxation in a fixed cell for the elastic constants, 2 runs (4 atoms, 19×19×19 k-mesh, 1 step): 4.5 to 6.6 min each on 16 vCPUs.", "Together these used 3.0 vCPU-hours."]}}